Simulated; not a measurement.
{"formula": "Ca2Ni3PtSi4", "space_group": "P-4m2", "property": "Bader charges", "method": {"name": "r²SCAN, with Bader's analysis of the density", "program": "our DFT code", "known_error": "In our tests on over 100 crystals, our DFT code's and VASP's mean charges of an element differed by 0.01 e in the median, and by about 0.3 e at most, in perchlorates, where our DFT code's match a calculation with all the electrons."}, "notes": ["Sites are numbered by element in the order of the structure's list, and are given only where an element's atoms differ by 0.05 e or more.", "A Bader charge is not an oxidation state: in a salt it's usually smaller, and in an alloy it also counts how the atoms share the space.", "Our own script averages the atoms' charges, and gives any maximum of the density on a bond between two like atoms of a non-metal or metalloid to those atoms.", "Electrons between the atoms, as in an electride, count as an atom's unless the density has a maximum there.", "The values leave out spin–orbit coupling."], "values": {"mean_charges_e": {"Ca": 1.38, "Ni": -0.67, "Pt": -1.71, "Si": 0.24}, "charges_of_unlike_sites_e": {"Ni1": -0.23, "Ni2": -0.88, "Si1": 0.1, "Si2": 0.11, "Si3": 0.37}, "mean_basin_volumes_Å3": {"Ca": 12.3, "Ni": 15.2, "Pt": 23.5, "Si": 15.1}}, "structure": {"cell": {"a": 3.973, "c": 9.766}, "sites": [["Ca", "2g", 0, 0.5, 0.2583], ["Ni", "1a", 0, 0, 0], ["Ni", "2g", 0, 0.5, 0.624], ["Pt", "1b", 0.5, 0.5, 0], ["Si", "1c", 0.5, 0.5, 0.5], ["Si", "1d", 0, 0, 0.5], ["Si", "2g", 0, 0.5, 0.8621]], "relaxed_in": "r²SCAN", "starting_structure": "a calculated one from the Alexandria database"}, "ground_state": {"method": "r²SCAN", "program": "our DFT code", "energy_above_hull_meV_per_atom": 12, "magnetic_order": "none"}, "run_times": {"this_property": ["Our DFT code, r²SCAN single point with Bader charges (10 atoms, 588 k-points): 51 s on 4 vCPUs (AMD EPYC)."]}}